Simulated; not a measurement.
{"formula": "PdSeO3", "space_group": "C2/m", "property": "point defect", "of": {"defect": "interstitial H"}, "method": {"name": "HSE06 supercell at one k-point, with the atoms held where r²SCAN+rVV10 left them after a search in PBEsol, and corrected for its size", "program": "VASP 6.6.1, with our DFT code for the band gap and the permittivities, and pydefect 0.10.1 for the correction", "known_error": "This sort of defect wasn't checked systematically, but donors' levels deeper than 0.1 eV were 0.3 eV from measured ones on average, and anion vacancies' 0.5 eV."}, "notes": ["Charges from +1 to −1 were calculated, in a supercell of 50 atoms whose images lie 9.7 Å apart. There, at one mean-value k-point, away from Γ, VASP relaxed 13 defect structures with PBEsol, and then, with r²SCAN+rVV10, the best at each charge that the defect held. A relaxation stops, often at its first step in the second functional, once it is predicted to gain under 4 meV more in the first or 8 meV in the second, and that gain is counted. One that runs out of steps may have up to 50 meV left. The size correction (after Kumagai and Oba) uses a static permittivity of 5.1 to 7.6 by axis.", "Only its likeliest places were calculated, so a lower one may have been missed. Only the nearest neighbours are listed, so longer bonds may be left out."], "caution": "Some of these results are doubtful; see the notes after them.", "structure": {"cell": {"a": 6.582, "b": 7.082, "c": 7.017, "beta": 117.35}, "sites": [["Pd", "4e", 0.25, 0.25, 0], ["Se", "4i", 0.1691, 0, 0.3556], ["O", "4i", 0.1136, 0, 0.8655], ["O", "8j", 0.2244, 0.3083, 0.7096]], "relaxed_in": "r²SCAN+rVV10", "starting_structure": "a calculated one from the Materials Project"}, "values": {"host_band_gap_eV": 2.19, "stable_charges": [1, 0], "further_charges_may_be_stable": true, "transition_levels": [{"charges": "+1/0", "above_valence_band_eV": 1.61, "below_conduction_band_eV": 0.58}]}, "ground_state": {"method": "r²SCAN+rVV10", "program": "our DFT code", "energy_above_hull_meV_per_atom": 7, "magnetic_order": "none"}, "notes_on_the_results": {"notes": ["VASP then ran HSE06 on three of the defect's structures and on the perfect cell, with the atoms held. Those are the states that were stable in r²SCAN or might become so, and the hybrid hasn't tested any other charge. The valence-band top is the perfect cell's highest level, moved by r²SCAN's step from its k-point to the true top, and the gap of 2.2 eV is HSE06's by our DFT code.", "As the Fermi level rises through the gap, the defect's charge goes from +1 to 0. (+1/0) lies 1.61 eV above the valence-band top and 0.58 eV below the conduction-band bottom. No negative state was found to be stable in the gap (but no starting structure put a second electron into the first one's distortion).", "Counting from the valence-band top, the study from r²SCAN+rVV10's energies, in the same gap, has (+1/0) at 1.55 eV. That study's energy at a charge of 0 isn't plain r²SCAN's, whose self-interaction tends to spread a carrier. The trapped electron's energy is taken from its orbital, as calculated in the same structure without that carrier. Not all of that study's levels are settled.", "At a charge of +1, it has 1 O at 1.03 Å. At a charge of 0, with one unpaired electron and 72% of the atoms' spin on one Pd, it has 1 O at 1.02 Å.", "At a charge of 0, HSE06 leaves a force of 0.8 eV/Å, net of any in the perfect cell, on an atom, so that state might gain up to some tenths of an eV by relaxing. With self-interaction taken out, the study in r²SCAN traps an electron 0.64 eV from the conduction-band bottom, at a charge of 0. Methods can differ by half an eV or more on such a carrier, even on one structure.", "The remaining notes are on the crystal's structure and ground state.", "In our tests on compounds of Rh, Ir, Pd, Pt or Au with oxygen or a halogen, so narrow a gap in r²SCAN+rVV10 was typically 45 to 65% narrower than HSE06's, which may itself be too wide."]}, "run_times": {"this_property": ["Our DFT code, r²SCAN single point, 2 runs (10 atoms): 7 s (64 k-points) and 10 s (288 k-points) on 4 vCPUs (AMD EPYC).", "Our DFT code, r²SCAN single point with band energies (10 atoms, 144 k-points, bands at 258 k-points): 8 s on 16 vCPUs (AMD EPYC).", "Our DFT code, r²SCAN single point with band energies, 2 runs (10 atoms, 144 k-points): 7 s (bands at 22 k-points) and 11 s (bands at 4 k-points) on 4 vCPUs.", "Our DFT code, HSE06 single point with band energies (10 atoms, 128 k-points, bands at 2 k-points): 52 s on 16 vCPUs (AMD EPYC).", "Our DFT code, r²SCAN DFPT Γ-point phonons, permittivity and Born charges with their ground state (10 atoms, 288 k-points, further k-points of its own for the field's response): 3.7 min on 16 vCPUs (Intel Xeon).", "pydefect, finite-size charge corrections, 18 runs: 2 to 3 s each on 4 vCPUs, summing to 39 s.", "Its runs, timed or not, include those on the perfect crystal, and the semilocal search for the defect's structures."]}}